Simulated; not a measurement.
{"material": "amorphous SiO₂/largely crystalline HfO₂ with an oxide layer of 75% Nb and 25% Sc", "family": "dipole layers between amorphous silica and largely crystalline hafnia", "design": {"dopant": "Sc", "codopant": "Nb", "share": 75}, "added_cations_1e14_per_cm2": {"Nb": 5.44, "Sc": 1.81}, "method": "Learned potentials made this structure. NEP89 quenched the two films, and PET-MAD relaxed them, and then, with every mass set to 25 u, melted the middle of the stack at 5000 K, held it at 3200 K for 4.5 ps, cooled it to 1400 K in 9 ps and then to 100 K, and relaxed it. r²SCAN at 500 eV (PAW, Γ point, dipole correction) then relaxed it for up to 12 steps, towards 0.12 eV/Å. Atoms tagged 0 stayed where the potentials put them, and those tagged 2 moved as one body. The undoped stacks' and crystalline oxides' values were calculated beforehand in the DFT code, with the same PAW files. A threshold shift is the vacuum step of a blank, which is the same stack with a layer of HfO₂, less this stack's.", "check_against_measurements": "This method missed its check: for six elements, differences between mean shifts were 0.32 V off, where 0.25 was allowed and predicting no change gives 0.44. That supports a large change's direction, and not its size. The other quantities are unchecked. No measured shift was compared for Nb. Measured with Sc alone, in other stacks: −0.05 V for a whole film of its oxide, with fixed charge taken out (Adachi et al., ECS Transactions 11(4), 157, 2007).", "limits": "There is no silicon channel, gate metal or fixed charge, and the layer was put at the interface by hand. The potentials have no explicit long-range electrostatics. PET-MAD's energies favour large dipoles more than r²SCAN's do, so it probably exaggerates differences between layers. The slab's free faces can set its gap. The melt's height is fixed by an assumed volume for each oxide, which the added thickness mostly repeats.", "note": "This is one small glass. Its step scatters from glass to glass by 0.6 to 1.2 V, depending on the layer, so only the mean of many is a prediction. A state's shares are as the DFT code divides it among the atoms, and another division would give other shares.", "zero_of_the_shifts": "The blank only adds HfO₂ to HfO₂, which should shift nothing, yet its vacuum step lies 0.26 ± 0.05 V from that of the stack with no layer, for an unknown cause. So the zero of these shifts is unsure by about that much, and those from the blank were mostly more negative than the measured ones. This layer's mean shift is negative from the blank and positive from the stack with no layer, so the calculation doesn't show which way it moves a threshold.", "threshold_shift_of_all_cells_V": {"mean": -0.205, "standard_error": 0.066, "cells": 126, "mean_from_the_stack_with_no_layer": 0.056}, "r2SCAN": {"vacuum_step_hafnia_less_silica_eV": -1.314, "slab_gap_eV": 3.095, "highest_filled_state_shares": {"O": 0.94, "Si": 0.0, "Hf": 0.04, "Nb": 0.02, "Sc": 0.0}, "lowest_empty_state_shares": {"O": 0.33, "Si": 0.01, "Hf": 0.03, "Nb": 0.61, "Sc": 0.02}, "threshold_shift_V": 0.287, "largest_force_left_eV_per_angstrom": 0.113, "dopants": {"Nb": {"effective_coordination_number": 5.73, "oxygen_bond_angstrom": 1.989, "share_of_its_oxygens_on_Si": 0.14, "share_of_its_oxygens_on_Hf": 0.64}, "Sc": {"effective_coordination_number": 3.88, "oxygen_bond_angstrom": 1.999, "share_of_its_oxygens_on_Si": 0.57, "share_of_its_oxygens_on_Hf": 0.29}}, "Si_O_Si_bridges": 44, "oxygens_on_one_Si": 8, "O_O_bonds": 0}, "structure_from_the_learned_potentials": {"cell_angstrom": [10.5, 10.5, 30.0], "elements": "O Si O Si O O O O O O Si O Si O O O O Si O Si O O O Si O O Si O O O O Si Si Si O O Si O Si O O O O O O O Si Si Si O Si O Si Si O Si O O O O Si O Si Si O O O O O O Si O O Hf O O O O O O O Hf O O Hf O O Hf Hf Hf Hf O O O O O Hf O O O O O Hf O Hf Hf Hf O Hf O Hf Hf O O O Hf O Hf Hf O O O O Hf O O O O O O Hf O O Hf O O Hf O O Hf Hf O O O Nb O Nb Nb Sc Nb Nb O O O O O O O Sc O O O Nb O O O O O O O", "tags": "10001100010110110101101110011001111100011100111000100111100001000000010011211212221112221112221121211221212112211211211221221222211222112112221111111111111111111111111111", "positions_angstrom": [[1.073, 3.376, 10.512], [8.499, 0.38, 6.696], [6.005, 5.307, 8.288], [9.253, 5.872, 7.231], [5.679, 2.503, 12.086], [6.994, 3.485, 10.118], [2.183, 1.842, 8.477], [8.112, 10.235, 8.139], [0.698, 2.908, 6.557], [6.337, 8.918, 9.616], [9.8, 2.844, 7.404], [10.331, 1.535, 15.73], [0.987, 1.972, 9.609], [5.594, 0.103, 7.67], [2.547, 5.606, 11.024], [10.222, 8.552, 10.288], [1.512, 9.627, 8.146], [9.424, 7.127, 10.058], [10.091, 1.973, 8.74], [0.106, 6.017, 13.854], [4.417, 4.178, 10.04], [7.318, 10.379, 5.684], [6.529, 0.961, 10.02], [4.164, 5.395, 11.089], [10.413, 5.88, 10.473], [7.854, 5.862, 6.399], [1.434, 7.113, 6.382], [10.19, 7.469, 13.205], [2.396, 8.654, 10.148], [1.994, 0.681, 6.116], [9.397, 4.352, 7.77], [0.232, 8.956, 13.579], [1.034, 9.455, 10.706], [1.051, 4.919, 11.15], [3.032, 8.466, 17.698], [1.491, 0.352, 17.241], [5.011, 2.874, 6.481], [5.503, 6.865, 6.181], [4.252, 7.87, 6.189], [9.268, 5.386, 14.502], [0.676, 4.966, 12.742], [0.986, 0.572, 10.431], [9.069, 6.907, 8.495], [4.816, 9.271, 5.473], [7.932, 7.131, 10.749], [5.138, 6.633, 10.623], [5.614, 3.718, 13.158], [2.5, 8.381, 8.537], [2.096, 2.129, 6.872], [8.59, 2.023, 6.674], [6.39, 7.753, 10.77], [5.71, 4.23, 5.9], [5.738, 3.947, 9.165], [7.706, 5.134, 14.711], [7.063, 4.465, 13.38], [6.91, 2.132, 11.066], [8.069, 1.597, 12.049], [1.685, 7.072, 8.002], [0.053, 6.23, 6.263], [9.991, 10.393, 6.39], [1.025, 9.971, 6.616], [4.593, 4.876, 12.593], [6.66, 10.376, 8.852], [6.28, 5.552, 6.688], [3.852, 8.416, 7.656], [5.303, 1.534, 5.599], [3.381, 3.003, 6.447], [5.571, 2.79, 8.026], [1.128, 8.597, 5.787], [1.08, 9.477, 12.33], [5.718, 0.02, 6.047], [2.946, 6.941, 5.696], [1.271, 5.411, 20.912], [4.821, 8.848, 18.846], [6.453, 9.25, 22.707], [4.19, 8.175, 20.583], [9.286, 8.207, 19.952], [6.45, 4.003, 22.708], [8.514, 2.775, 20.369], [8.203, 3.677, 24.519], [8.202, 8.928, 24.52], [4.7, 5.117, 23.002], [4.673, 5.363, 20.98], [1.203, 0.036, 20.729], [10.004, 1.374, 20.268], [9.951, 9.251, 22.704], [1.209, 1.235, 24.467], [8.201, 10.366, 22.994], [10.3, 10.038, 16.309], [2.812, 1.433, 20.333], [8.325, 4.003, 18.731], [9.954, 1.276, 22.513], [4.703, 1.235, 24.466], [2.949, 4.004, 22.709], [5.127, 0.989, 16.394], [8.355, 9.692, 16.994], [4.703, 10.365, 22.995], [4.748, 1.604, 20.579], [1.2, 3.675, 24.527], [3.043, 6.017, 16.641], [9.993, 5.233, 18.945], [6.452, 6.527, 22.517], [2.951, 7.781, 24.098], [2.743, 2.779, 15.958], [2.951, 2.528, 24.094], [1.095, 4.031, 19.321], [9.952, 2.53, 24.095], [3.209, 10.26, 19.258], [8.109, 9.462, 19.095], [1.197, 8.928, 24.521], [1.202, 5.116, 23.001], [10.042, 6.566, 20.452], [7.433, 5.875, 18.276], [2.954, 1.281, 22.507], [2.885, 4.964, 18.996], [3.138, 6.521, 20.379], [4.697, 3.675, 24.522], [6.39, 6.114, 20.231], [6.566, 1.936, 19.952], [9.955, 4.0, 22.708], [8.195, 1.238, 24.464], [8.271, 5.576, 20.869], [1.208, 6.488, 24.471], [1.2, 10.367, 22.994], [6.684, 8.129, 19.655], [2.956, 6.531, 22.514], [2.95, 9.255, 22.712], [9.951, 6.527, 22.517], [8.204, 6.487, 24.472], [6.852, 6.541, 15.021], [6.039, 6.376, 17.02], [6.45, 1.278, 22.508], [4.703, 8.925, 24.52], [6.453, 7.779, 24.099], [0.624, 8.418, 17.313], [8.115, 0.309, 20.611], [9.952, 7.783, 24.096], [3.757, 7.956, 14.847], [4.883, 6.645, 18.657], [6.45, 2.53, 24.092], [8.204, 5.117, 22.999], [4.702, 6.484, 24.476], [1.127, 9.067, 14.939], [1.094, 2.617, 20.774], [1.155, 2.226, 16.835], [6.234, 10.456, 18.602], [2.353, 7.586, 15.995], [5.99, 2.837, 16.4], [7.935, 0.607, 13.745], [1.48, 9.351, 18.852], [6.518, 10.318, 16.368], [7.277, 2.363, 17.957], [6.566, 9.716, 14.53], [5.792, 8.457, 16.825], [6.123, 8.286, 12.267], [5.321, 3.016, 14.576], [1.159, 6.386, 15.0], [1.432, 7.774, 19.909], [5.658, 8.004, 14.099], [9.494, 9.889, 14.15], [5.058, 4.752, 16.373], [1.233, 4.175, 17.21], [3.327, 4.159, 17.253], [10.107, 10.379, 18.758], [7.519, 4.233, 16.071], [10.196, 2.594, 18.479], [7.424, 1.379, 15.496], [4.782, 2.975, 17.858], [6.5, 4.003, 19.725], [2.409, 2.479, 18.602]]}, "structure_after_r2SCAN": {"cell_angstrom": [10.5, 10.5, 30.0], "elements": "O Si O Si O O O O O O Si O Si O O O O Si O Si O O O Si O O Si O O O O Si Si Si O O Si O Si O O O O O O O Si Si Si O Si O Si Si O Si O O O O Si O Si Si O O O O O O Si O O Hf O O O O O O O Hf O O Hf O O Hf Hf Hf Hf O O O O O Hf O O O O O Hf O Hf Hf Hf O Hf O Hf Hf O O O Hf O Hf Hf O O O O Hf O O O O O O Hf O O Hf O O Hf O O Hf Hf O O O Nb O Nb Nb Sc Nb Nb O O O O O O O Sc O O O Nb O O O O O O O", "tags": "10001100010110110101101110011001111100011100111000100111100001000000010011211212221112221112221121211221212112211211211221221222211222112112221111111111111111111111111111", "positions_angstrom": [[1.094, 3.399, 10.473], [8.499, 0.38, 6.696], [6.005, 5.307, 8.288], [9.253, 5.872, 7.231], [5.711, 2.499, 12.035], [7.018, 3.502, 10.087], [2.183, 1.842, 8.477], [8.112, 10.235, 8.139], [0.698, 2.908, 6.557], [6.343, 8.914, 9.597], [9.8, 2.844, 7.404], [10.468, 1.537, 15.645], [0.991, 1.984, 9.6], [5.594, 0.103, 7.67], [2.576, 5.638, 10.982], [10.242, 8.572, 10.263], [1.512, 9.627, 8.146], [9.447, 7.142, 10.051], [10.091, 1.973, 8.74], [0.18, 6.026, 13.787], [4.424, 4.174, 10.042], [7.318, 10.379, 5.684], [6.545, 0.962, 10.013], [4.186, 5.402, 11.08], [10.441, 5.901, 10.458], [7.854, 5.862, 6.399], [1.434, 7.113, 6.382], [10.278, 7.472, 13.126], [2.424, 8.663, 10.139], [1.994, 0.681, 6.116], [9.397, 4.352, 7.77], [0.287, 8.961, 13.516], [1.06, 9.472, 10.672], [1.089, 4.937, 11.107], [3.153, 8.495, 17.593], [1.644, 0.354, 17.133], [5.011, 2.874, 6.481], [5.503, 6.865, 6.181], [4.252, 7.87, 6.189], [9.31, 5.423, 14.379], [0.749, 4.954, 12.703], [0.993, 0.587, 10.418], [9.069, 6.907, 8.495], [4.816, 9.271, 5.473], [7.965, 7.158, 10.758], [5.182, 6.624, 10.628], [5.649, 3.714, 13.101], [2.5, 8.381, 8.537], [2.096, 2.129, 6.872], [8.59, 2.023, 6.674], [6.416, 7.761, 10.758], [5.71, 4.23, 5.9], [5.738, 3.947, 9.165], [7.754, 5.164, 14.586], [7.091, 4.485, 13.269], [6.95, 2.148, 11.027], [8.146, 1.659, 11.984], [1.685, 7.072, 8.002], [0.053, 6.23, 6.263], [9.991, 10.393, 6.39], [1.025, 9.971, 6.616], [4.592, 4.856, 12.581], [6.66, 10.376, 8.852], [6.28, 5.552, 6.688], [3.852, 8.416, 7.656], [5.303, 1.534, 5.599], [3.381, 3.003, 6.447], [5.571, 2.79, 8.026], [1.128, 8.597, 5.787], [1.148, 9.492, 12.288], [5.718, 0.02, 6.047], [2.946, 6.941, 5.696], [1.439, 5.451, 20.781], [4.953, 8.889, 18.722], [6.629, 9.312, 22.575], [4.359, 8.219, 20.461], [9.44, 8.269, 19.929], [6.627, 4.066, 22.576], [8.7, 2.81, 20.288], [8.38, 3.739, 24.387], [8.379, 8.991, 24.388], [4.877, 5.18, 22.87], [4.83, 5.4, 20.852], [1.366, 0.068, 20.582], [10.171, 1.41, 20.146], [10.128, 9.314, 22.571], [1.386, 1.297, 24.334], [8.378, 10.428, 22.861], [10.403, 10.06, 16.238], [2.993, 1.467, 20.196], [8.474, 4.028, 18.658], [10.131, 1.339, 22.38], [4.88, 1.297, 24.334], [3.126, 4.067, 22.577], [5.26, 1.018, 16.362], [8.475, 9.669, 16.906], [4.88, 10.427, 22.862], [4.925, 1.547, 20.475], [1.376, 3.737, 24.394], [3.178, 6.052, 16.534], [10.148, 5.262, 18.821], [6.628, 6.59, 22.385], [3.128, 7.843, 23.966], [2.888, 2.793, 15.835], [3.128, 2.59, 23.962], [1.252, 4.057, 19.2], [10.129, 2.593, 23.962], [3.363, 10.29, 19.134], [8.263, 9.468, 18.998], [1.374, 8.99, 24.388], [1.378, 5.178, 22.869], [10.213, 6.604, 20.321], [7.517, 5.839, 18.135], [3.131, 1.344, 22.374], [3.041, 4.971, 18.884], [3.311, 6.55, 20.237], [4.874, 3.737, 24.39], [6.547, 6.13, 20.108], [6.745, 1.952, 19.884], [10.132, 4.062, 22.575], [8.371, 1.3, 24.332], [8.438, 5.612, 20.727], [1.384, 6.55, 24.338], [1.377, 10.43, 22.861], [6.843, 8.113, 19.457], [3.133, 6.593, 22.382], [3.127, 9.318, 22.58], [10.128, 6.589, 22.384], [8.38, 6.549, 24.34], [6.911, 6.563, 14.917], [6.118, 6.402, 16.917], [6.627, 1.34, 22.376], [4.88, 8.987, 24.388], [6.629, 7.841, 23.966], [0.741, 8.412, 17.222], [8.29, 0.338, 20.5], [10.129, 7.846, 23.964], [3.782, 8.023, 14.749], [4.981, 6.674, 18.554], [6.626, 2.592, 23.96], [8.38, 5.179, 22.867], [4.879, 6.547, 24.344], [1.189, 9.064, 14.868], [1.272, 2.646, 20.656], [1.313, 2.223, 16.729], [6.398, 10.47, 18.51], [2.412, 7.613, 15.916], [6.127, 2.87, 16.314], [8.012, 0.633, 13.659], [1.622, 9.386, 18.745], [6.647, 10.353, 16.306], [7.439, 2.396, 17.88], [6.651, 9.775, 14.449], [5.879, 8.487, 16.68], [6.146, 8.332, 12.236], [5.414, 2.982, 14.515], [1.224, 6.384, 14.944], [1.586, 7.796, 19.775], [5.699, 8.079, 14.066], [9.557, 9.899, 14.069], [5.174, 4.777, 16.223], [1.38, 4.186, 17.099], [3.447, 4.195, 17.114], [10.256, 10.392, 18.623], [7.622, 4.216, 15.914], [10.366, 2.601, 18.37], [7.574, 1.387, 15.438], [4.936, 3.059, 17.774], [6.655, 4.002, 19.676], [2.575, 2.496, 18.472]]}, "run_times": ["melt and quench of 2 cells with the learned potential PET-MAD, 64 runs (170 atoms): 2,147 to 6,907 s each on 4 vCPUs (AMD EPYC, Intel Xeon).", "r²SCAN relaxation, 126 runs (170 atoms): 148 to 974 s each on 16 vCPUs (AMD EPYC, Intel Xeon).", "HSE06 single point, 4 runs (170 atoms): 543 to 800 s each on 16 vCPUs (AMD EPYC, Intel Xeon)."]}